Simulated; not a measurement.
{"title": "The residual resistivity of IrAl (CsCl type) with vacancies on sites of Ir, 11.8 for each 100 of all its sites, which is 24% of its Ir sites", "composition, at.%": {"Ir": 43.3, "Al": 56.7}, "the perfect crystal": "IrAl (CsCl type), Pm-3m (221)", "series": ["The residual resistivity of IrAl (CsCl type) with vacancies on sites of Ir", "The residual resistivity of IrAl (CsCl type) with defects, about 12 for each 100 of all the crystal's sites", "The residual resistivity of aluminides with vacancies on sites of the other element, about 12 for each 100 of all the crystal's sites"], "method": "The Kubo–Greenwood formula, summed by our own script on the levels and velocities of plane-wave PAW DFT in VASP 6.6.1, in r²SCAN, PBEsol and LDA, all on structures that PBEsol relaxed at 400 eV on 2×2×2 k-points. Each method has one self-consistent run on each cell, on 8 other inequivalent k-points, at 400 eV, with a Gaussian smearing of 0.1 eV and the PBE PAW datasets Al and Ir. The runs have no spin, and no moments were tried. A periodic cell conducts perfectly by itself, so each one's conductivity, as a mean over directions, was summed with an added scattering rate η of 0.1 to 0.5 eV (a Lorentzian's half width), and fitted to 1/(ρ + aη) + cη. The result is the cells' mean ρ, and the extrapolation is our own. The atoms are at rest, so it leaves out phonons, as well as grain boundaries, surfaces, spin–orbit coupling and localisation beyond the cell.", "structures found by": "Three supercells of different shapes each had 106 Ir and 106 Al sites. In each, 25 random Ir atoms were taken out. Each cell was shaken and relaxed on the learned potential PET-MAD, and PBEsol then relaxed its atoms and its cell. The disorder is frozen in, and wasn't annealed. We didn't calculate whether the crystal would hold so much, or would hold it in this form, so a real film may instead have other defects, clusters or a second phase.", "our tests": "We compared about 680 of our results with about 3 defects for each 100 sites, in PBEsol, with the dilute limit by another method and program, which they needn't match exactly. In hosts with ample carriers, about 530 defects with no spin gave a median of 0.99 times that limit, with four fifths between 0.78 and 1.22 times, and all between 0.3 and 2.5. Another 70 weak scatterers, whose limit is under 5 µΩ·cm, gave 0.8 to 2.3 times, and 34 that were run with spin 0.2 to 1.9. In semimetals and other hosts with few carriers, 46 gave 0.1 to 3.3 times. That leaves out the cases that we call unresolved and ten whose guests lay in another place, and no larger amount was compared. The functionals share these errors, so their spread is no bound on them.", "lab check": "This method narrowly passed its lab check on crystals. r²SCAN (or PBEsol, for three with moments) was off by a factor of 1.32 on average, where our limit for passing is 1.35, against the measured residual resistivities of 21 crystals with 2 to 26% of vacancies or solutes. It gave 0.6 to 1.3 times the measured value, but 3.5 times for one nitride whose perfect crystal is unstable. It put in the right order all ten pairs that differ only in amount, and whose measured values differ by over 20%. None had interstitials or exchanged atoms, and none was of NiAl, TiN, Ru, Mo, Rh or Ir.", "doubts": ["Spin–orbit coupling, which these values lack, raised the resistivity of a lone defect of their sort by 69% in our other runs."], "results": {"r²SCAN": {"the residual resistivity, in µΩ·cm": 130, "the same from each cell alone, µΩ·cm": [124, 139, 127], "the same from η of 0.2 to 0.6 eV, µΩ·cm": 139, "the same for the perfect crystal, which should give zero, µΩ·cm": 1.2, "states at the Fermi level, per eV and atom": 0.22, "the perfect crystal's states there": 0.18}, "PBEsol": {"the residual resistivity, in µΩ·cm": 131, "the same from each cell alone, µΩ·cm": [125, 136, 133], "the same from η of 0.2 to 0.6 eV, µΩ·cm": 139, "the same for the perfect crystal, which should give zero, µΩ·cm": 2.0, "states at the Fermi level, per eV and atom": 0.24, "the perfect crystal's states there": 0.19}, "LDA": {"the residual resistivity, in µΩ·cm": 131, "the same from each cell alone, µΩ·cm": [125, 133, 135], "the same from η of 0.2 to 0.6 eV, µΩ·cm": 138, "the same for the perfect crystal, which should give zero, µΩ·cm": 2.2, "states at the Fermi level, per eV and atom": 0.24, "the perfect crystal's states there": 0.19}}, "the methods' range, as % of their mean": 1, "the resistivity over the number of defects for each 100 of all the sites, µΩ·cm": {"r²SCAN": 11, "PBEsol": 11, "LDA": 11}, "each element's rough share of the states at the Fermi level within the atoms' spheres, in r²SCAN, %": {"Ir": 89, "Al": 11}, "the relaxed cells, in PBEsol": {"density, g/cm³": 11.1, "the perfect crystal's density, g/cm³": 13.6, "swelling over the perfect crystal with as many sites, % by volume (unsure by 0.5 points or more)": -3.0, "the largest principal strain of any cell against the perfect crystal, at equal volumes, % (unsure by up to 2 points)": 0.4, "rms move of the atoms from their sites, Å": 0.09, "shortest and typical distance from an atom of the first element to the nearest of the second, Å": {"Ir–Ir": [2.86, 2.92], "Ir–Al": [2.44, 2.53], "Al–Al": [2.64, 2.84]}}, "the first cell": {"vectors, Å": [[-0.012, -11.795, 5.94], [2.957, -5.893, -11.877], [14.831, 2.964, 2.972]], "atoms, Å": [["Al", 4.32, -10.26, -7.36], ["Al", 4.4, -16.16, -4.45], ["Al", 4.29, -13.3, -4.46], ["Al", 4.46, -13.39, -1.47], ["Al", 4.4, -10.33, -4.6], ["Al", 4.44, -10.33, -1.48], ["Al", 4.51, -10.4, 1.55], ["Al", 4.53, -10.35, 4.46], ["Al", 4.35, -7.44, -7.47], ["Al", 4.42, -7.32, -4.46], ["Al", 4.36, -7.28, -1.55], ["Al", 4.5, -7.28, 1.57], ["Al", 4.56, -7.38, 4.51], ["Al", 4.37, -4.34, -7.51], ["Al", 4.43, -4.36, -4.46], ["Al", 4.54, -4.3, -1.4], ["Al", 4.57, -4.4, 1.53], ["Al", 7.34, -10.27, -7.36], ["Al", 4.5, -13.31, 1.55], ["Al", 4.49, -1.52, -1.58], ["Al", 4.48, -1.56, 1.46], ["Al", 7.4, -16.19, -4.5], ["Al", 7.5, -13.26, -4.46], ["Al", 7.47, -13.19, -1.58], ["Al", 7.34, -10.29, -4.45], ["Al", 7.43, -10.38, -1.58], ["Al", 7.35, -10.38, 1.56], ["Al", 7.31, -10.32, 4.49], ["Al", 7.33, -7.35, -7.36], ["Al", 7.35, -7.36, -4.48], ["Al", 7.39, -7.36, -1.51], ["Al", 7.37, -7.29, 1.55], ["Al", 7.4, -7.32, 4.57], ["Al", 10.35, -13.22, -4.56], ["Al", 7.37, -4.42, -7.39], ["Al", 7.45, -4.38, -4.52], ["Al", 7.37, -4.35, -1.4], ["Al", 7.29, -4.43, 1.54], ["Al", 7.43, -4.52, 4.48], ["Al", 7.31, -13.19, 1.56], ["Al", 7.27, -1.43, -1.52], ["Al", 7.34, -1.55, 1.48], ["Al", 10.39, -7.35, -7.39], ["Al", 7.38, -10.27, 7.36], ["Al", 10.25, -13.23, -1.53], ["Al", 10.43, -10.39, -4.48], ["Al", 10.28, -10.37, -1.55], ["Al", 10.36, -10.32, 1.49], ["Al", 10.43, -10.41, 4.52], ["Al", 10.39, -7.34, -4.44], ["Al", 10.36, -7.35, -1.49], ["Al", 10.37, -7.38, 1.49], ["Al", 10.34, -7.31, 4.5], ["Al", 13.3, -13.18, -4.5], ["Al", 10.34, -4.37, -7.39], ["Al", 10.3, -4.34, -4.51], ["Al", 10.43, -4.34, -1.43], ["Al", 10.43, -4.36, 1.52], ["Al", 10.36, -4.45, 4.49], ["Al", 10.28, -1.52, -4.51], ["Al", 10.45, -1.47, -1.43], ["Al", 10.43, -1.47, 1.52], ["Al", 13.38, -7.4, -7.43], ["Al", 10.42, 1.4, 1.43], ["Al", 13.47, -13.26, -1.51], ["Al", 13.38, -10.34, -4.49], ["Al", 13.38, -10.37, -1.51], ["Al", 13.33, -10.3, 1.48], ["Al", 13.29, -10.4, 4.48], ["Al", 13.46, -7.36, -4.44], ["Al", 13.41, -7.26, -1.55], ["Al", 13.35, -7.37, 1.5], ["Al", 13.31, -7.29, 4.51], ["Al", 13.27, -7.29, 7.42], ["Al", 13.38, -4.34, -7.43], ["Al", 13.4, -4.42, -4.44], ["Al", 13.27, -4.33, -1.42], ["Al", 13.32, -4.35, 1.51], ["Al", 13.28, -4.39, 4.47], ["Al", 16.38, -10.16, -4.31], ["Al", 13.41, -1.51, -4.49], ["Al", 13.43, -1.58, -1.61], ["Al", 13.27, -1.51, 1.51], ["Al", 13.43, -1.36, 4.59], ["Al", 13.29, 1.41, 1.41], ["Al", 16.27, -4.36, -7.37], ["Al", 16.22, -13.2, -1.49], ["Al", 16.37, -10.38, -1.5], ["Al", 16.37, -10.36, 1.43], ["Al", 1.54, -13.34, 1.56], ["Al", 16.33, -7.33, -4.43], ["Al", 16.33, -7.39, -1.62], ["Al", 1.47, -10.31, -1.45], ["Al", 1.49, -10.31, 1.51], ["Al", 1.48, -10.35, 4.45], ["Al", 16.39, -4.5, -4.58], ["Al", 16.24, -4.4, -1.49], ["Al", 1.56, -7.3, -1.5], ["Al", 1.51, -7.35, 1.51], ["Al", 4.35, -13.18, -7.34], ["Al", 16.38, -1.44, -4.58], ["Al", 1.45, -4.53, -4.55], ["Al", 1.53, -4.43, -1.5], ["Al", 1.39, -4.34, 1.59], ["Al", 1.53, -1.55, -1.55], ["Al", 4.38, -7.43, -10.38], ["Ir", 14.76, -2.96, 5.91], ["Ir", 14.81, 2.92, 2.94], ["Ir", 2.93, -14.79, -5.98], ["Ir", 2.92, -11.79, -2.95], ["Ir", 2.99, -11.84, 0.04], ["Ir", 2.96, -11.79, 2.98], ["Ir", 2.93, -8.68, -5.88], ["Ir", 2.95, -8.84, -2.96], ["Ir", 2.99, -8.83, 0.03], ["Ir", 3.01, -8.8, 3.0], ["Ir", 2.96, -5.88, -8.95], ["Ir", 3.01, -5.84, 0.05], ["Ir", 2.95, -5.85, 3.03], ["Ir", 2.96, -3.05, -5.89], ["Ir", 2.95, -2.97, -0.01], ["Ir", 2.97, -0.05, -0.02], ["Ir", 5.93, -14.75, -5.96], ["Ir", 5.98, -14.74, -2.98], ["Ir", 5.92, -11.83, -5.94], ["Ir", 5.86, -11.81, -3.03], ["Ir", 5.93, -11.82, -0.04], ["Ir", 5.92, -8.83, -8.88], ["Ir", 5.88, -8.84, -2.98], ["Ir", 5.92, -8.84, 0.01], ["Ir", 5.94, -8.82, 2.97], ["Ir", 5.9, -5.9, -8.88], ["Ir", 5.87, -5.89, -3.07], ["Ir", 5.94, -5.9, -0.03], ["Ir", 5.98, -3.02, -3.03], ["Ir", 5.93, -2.94, 3.07], ["Ir", 5.9, -0.03, 0.05], ["Ir", 8.91, -14.75, -2.98], ["Ir", 8.86, -11.72, -5.91], ["Ir", 8.84, -11.79, 0.02], ["Ir", 8.9, -11.79, 3.02], ["Ir", 8.88, -8.82, -5.89], ["Ir", 8.87, -8.82, -2.97], ["Ir", 8.86, -8.82, 0.01], ["Ir", 8.87, -8.84, 3.0], ["Ir", 8.93, -8.87, 5.93], ["Ir", 8.88, -5.88, -8.87], ["Ir", 8.84, -5.87, -5.94], ["Ir", 8.87, -5.84, -2.97], ["Ir", 8.89, -5.86, 0.0], ["Ir", 8.93, -5.88, 2.97], ["Ir", 8.89, -2.91, -2.92], ["Ir", 8.94, -2.93, 0.06], ["Ir", 8.9, -2.95, 2.99], ["Ir", 8.87, -0.06, 0.02], ["Ir", 11.84, -14.7, -2.99], ["Ir", 11.88, -11.79, -2.96], ["Ir", 11.8, -11.81, -0.02], ["Ir", 11.88, -11.84, 2.96], ["Ir", 11.93, -8.83, -5.94], ["Ir", 11.84, -8.84, -2.98], ["Ir", 11.85, -8.85, -0.03], ["Ir", 11.85, -8.85, 2.99], ["Ir", 11.86, -8.81, 5.91], ["Ir", 11.85, -5.88, -8.9], ["Ir", 11.86, -5.85, -5.93], ["Ir", 11.87, -5.85, -2.97], ["Ir", 11.86, -5.88, 0.01], ["Ir", 11.88, -5.86, 2.99], ["Ir", 11.87, -2.91, -5.98], ["Ir", 11.89, -2.94, -3.02], ["Ir", 11.86, -0.03, 2.98], ["Ir", 14.8, -14.72, -3.06], ["Ir", 14.79, -11.77, 0.03], ["Ir", 14.85, -11.81, 2.95], ["Ir", 14.78, -8.88, -2.95], ["Ir", 14.83, -8.8, -0.01], ["Ir", 14.83, -8.85, 2.99], ["Ir", 14.79, -8.87, 5.93], ["Ir", 14.78, -5.85, -5.94], ["Ir", 14.83, -5.84, 0.02], ["Ir", 14.83, -5.86, 3.0], ["Ir", 14.81, -5.89, 5.96], ["Ir", 14.85, -2.92, 0.0], ["Ir", 14.84, -2.92, 2.97], ["Ir", 14.81, -0.06, -0.04], ["Ir", 14.78, 0.0, 2.93]]}, "run_times": ["relaxations with the learned potential PET-MAD, and not DFT, 4 runs (187 to 212 atoms): 30 to 36 s each on 4 vCPUs (AMD EPYC).", "PBEsol relaxation, in VASP, 4 runs (187 to 212 atoms): 726 to 1,753 s each on 32 vCPUs (AMD EPYC, Intel Xeon).", "r²SCAN single point with optical matrix elements, in VASP, 6 runs (187 to 212 atoms): 1,152 to 2,333 s each on 32 vCPUs (AMD EPYC).", "PBEsol single point with optical matrix elements, in VASP, 6 runs (187 to 212 atoms): 1,143 to 1,891 s each on 32 vCPUs (AMD EPYC).", "LDA single point with optical matrix elements, in VASP, 6 runs (187 to 212 atoms): 776 to 1,659 s each on 32 vCPUs (AMD EPYC, Intel Xeon)."]}